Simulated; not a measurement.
{"formula": "ErCoSn", "space_group": "Pnma", "property": "magnetic ordering temperature, exchange couplings and magnons", "method": {"name": "r²SCAN linear response, with a classical Monte Carlo", "program": "Our DFT code and UppASD 6.0.2"}, "notes": ["The spins are turned slightly, with all the electrons free to relax, and the energy is mapped on E = −Σ J e·e over pairs of unit vectors, so a positive J favours parallel spins.", "The model leaves out anisotropy, which can hold a collinear order against a small gain.", "The Curie–Weiss temperature is much rougher than an ordering temperature, and can have the wrong sign where couplings compete.", "A coupling's neighbours are the number of such pairs that an atom of its first site has, on average.", "The values leave out spin–orbit coupling.", "The remaining notes are on the crystal's structure and ground state.", "Er is calculated as trivalent, with its 4f electrons held in the core, so their moment and levels are left out. Its PAW file is pslibrary's, regenerated with an added f projector that was set by agreement with VASP.", "r²SCAN puts the magnetic metals Cr, Fe and Co too low in energy beside many of their compounds, so one that has been made can seem unstable, most of all where that element is among its competing phases.", "A non-collinear magnetic order, of which none was calculated, may be lower.", "The ground state's values with spin–orbit coupling are our DFT code's without it, plus the changes that VASP finds in r²SCAN, since our DFT code can't add it with our PAW files that hold 4f electrons in the core.", "r²SCAN can give a metal moments that are too large, or that the real one lacks, and can choose the wrong order."], "caution": "Some of these results are doubtful; see the notes after them.", "values": {"neel_temperature_without_4f_moments_K": 219, "mean_field_temperature_without_4f_moments_K": 359, "curie_weiss_temperature_without_4f_moments_K": -96, "model_keeps_the_order": false, "magnon_bandwidth_meV": null, "mean_spins_with_what_they_induce_μB": {"Co": 1.32}, "chief_couplings": [{"pair": "Co–Co", "distance_Å": 3.37, "neighbours": 2, "spins": "parallel", "J_meV": 28.7}, {"pair": "Co–Co", "distance_Å": 4.54, "neighbours": 2, "spins": "opposed", "J_meV": -3.2}, {"pair": "Co–Co", "distance_Å": 4.55, "neighbours": 2, "spins": "parallel", "J_meV": -14.2}, {"pair": "Co–Co", "distance_Å": 4.55, "neighbours": 4, "spins": "opposed", "J_meV": -9.7}, {"pair": "Co–Co", "distance_Å": 5.54, "neighbours": 2, "spins": "parallel", "J_meV": 2.3}, {"pair": "Co–Co", "distance_Å": 5.92, "neighbours": 2, "spins": "opposed", "J_meV": -1.3}, {"pair": "Co–Co", "distance_Å": 6.43, "neighbours": 4, "spins": "opposed", "J_meV": -1.3}]}, "structure": {"cell": {"a": 7.245, "b": 4.557, "c": 7.416}, "sites": [["Er", "4c", 0.023, 0.25, 0.2136], ["Co", "4c", 0.3422, 0.25, 0.9342], ["Sn", "4c", 0.2107, 0.25, 0.6024]], "relaxed_in": "r²SCAN", "starting_structure": "a calculated one from the Materials Project"}, "measured": ["The measured magnetic order of its Er atoms is antiferromagnetic, in a square-modulated pattern, by neutron diffraction, on a polycrystal, at low temperature (Bazela et al., Journal of Magnetism and Magnetic Materials, 1994). The calculation holds the 4f electrons of Er in the core, and so leaves out their moments.", "The measured Néel temperature of its Er atoms is 5 K, on a polycrystal (Bazela et al., Journal of Magnetism and Magnetic Materials, 1994). The calculation holds the 4f electrons of Er in the core, and so leaves out their moments.", "Another published value of the Néel temperature of its Er atoms is 4 K (Gorlich et al., Journal of Physics Condensed Matter, 1994). The calculation holds the 4f electrons of Er in the core, and so leaves out their moments.", "A real order can be non-collinear, or repeat over a longer distance than any of the few arrangements that are calculated."], "ground_state": {"method": "r²SCAN", "program": "our DFT code", "energy_above_hull_meV_per_atom": 27, "magnetic_order_without_4f_moments": "antiferromagnetic"}, "notes_on_the_results": {"notes": ["In this calculation it is a metal. The 4f spins of Er are left out, since those electrons are held in the core. So these results are for the other spins alone. In the real crystal the 4f spins couple to those, which can change the order, its temperature and its magnons, most where the other spins' own couplings are weak.", "All of one atom's couplings add up to: Co +92.2 meV. In such a sum each counts as positive where it favours this order. The model fades them out between 12 and 24 Å, and each sum is of the faded ones, though the chief couplings are given whole. In the model, parallel spins lie 59 meV per spin above this order, with the structure held.", "Cooled in UppASD, the model ends in a spiral or canted state, 0.29 meV per spin below this order. That gain is 0.6% of the cooled state's energy. In that state the Co–Co pairs at 3.37 Å that are parallel in this order have a mean cosine of +0.94, and the Co–Co pairs at 4.55 Å that are parallel in this order have a mean cosine of +0.77.", "In a classical Monte Carlo (UppASD) the cooled state orders at 219 K, against 359 K in mean field. That state isn't the collinear order that was calculated, but is nearly level with it and has no net moment either, so its temperatures are taken for the crystal's. Couplings that oppose this order cancel 34% of those that favour it. The Monte Carlo's figure is sensitive to errors in that share.", "The response is on a k-mesh of 432 points, with a smearing of 0.1 eV.", "A metal's distant couplings converge slowly. In our test on 142 metals of up to 16 atoms, by the force theorem, a k-mesh 1.5 times as fine, with the couplings faded out by 36 Å, changed the mean-field temperature by a median 1%. It changed those stiffnesses and magnon speeds that we would give as values by a median 3%, and one in ten by over 14%, and it reversed the order's stability against small turns in 9 of the metals.", "The remaining notes are on the crystal's structure and ground state.", "Learned potentials relaxed some other structures of this formula and put them higher, and DFT didn't calculate them, so one may still be lower."]}, "run_times": {"this_property": ["Our DFT code, r²SCAN single point (12 atoms, 60 k-points, spin-polarised, light settings): 20 s on 4 vCPUs (AMD EPYC).", "Our DFT code, r²SCAN single point with exchange couplings (12 atoms, 432 k-points, spin-polarised): 14 min on 16 vCPUs (Intel Xeon).", "UppASD, classical Heisenberg Monte Carlo temperature scan with the model's ground state (4 spins and 1,888 couplings per cell, supercells of some thousands of spins): 14 min on 2 vCPUs (AMD EPYC).", "Together these used 4.3 vCPU-hours."]}}